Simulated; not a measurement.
{"formula": "VMo7", "space_group": "P4/mmm", "property": "optical response and colour of a metal", "method": {"name": "r²SCAN", "program": "dft", "known_error": "In our tests on 21 metals, its reflectance near 633 nm missed the measured one by 4 percentage points in the median, but by 19 to 28 in copper, TiN and AuAl₂, and in an earlier test by 38 in VN."}, "notes": ["The spectrum is that of independent particles, without local fields or spin–orbit coupling. The free electrons' damping isn't calculated, but taken as 0.1 eV. The transitions between bands are smeared by 0.1 eV, and their lifetimes, which would smooth peaks and dips, are left out.", "A reflectance is a flat surface's at normal incidence, and the colour is that of its mirror reflection in daylight. They and ε are means over polarisations. The film is free-standing and has that mean ε, and the sunlight is AM1.5G. The sphere is far smaller than the wavelength, and a value for a range is a mean over photon energy.", "The lowest plasmon is taken as the first energy at which ε₁ rises through zero with an ε₂ under 2, or under 5 if that zero is sharp. The strongest peak of energy loss can lie far higher. Over 8 eV ε₁ often grazes zero, so the plasmon can be many eV wide, and another zero could have counted. Its energy hasn't been tested against measurement."], "structure": {"cell": {"a": 4.426, "c": 6.262}, "sites": [["V", "1a", 0, 0, 0], ["Mo", "1b", 0, 0, 0.5], ["Mo", "1c", 0.5, 0.5, 0], ["Mo", "1d", 0.5, 0.5, 0.5], ["Mo", "4i", 0, 0.5, 0.2478]], "relaxed_in": "r²SCAN", "starting_structure": "a calculated one from the Open Quantum Materials Database"}, "values": {"unscreened_plasma_energy_of_free_electrons_eV": 7.25, "least_unscreened_plasma_energy_over_polarisations_eV": 7.14, "polarisation_of_plasmon_and_onset": "none, as they are those of the mean ε", "lowest_plasmon_eV": 11.2, "interband_onset_eV": null, "reflectance_percent": {"450 nm": 58, "550 nm": 58, "633 nm": 61, "650 nm": 61}, "permittivity_at_633_nm": {"ε1": -1.7, "ε2": 29}, "interband_ε2": {"0.5 eV": 29, "0.75 eV": 22, "1 eV": 26, "1.25 eV": 31, "1.5 eV": 34, "2 eV": 28, "3 eV": 24, "5 eV": 18}, "plasmonic_quality_−ε1/ε2_at_633_nm": 0.06, "colour_CIELAB": {"L*": 81, "a*": 0, "b*": 1, "C*": 1}, "sunlight_absorbed_by_an_opaque_piece_percent": 34, "daylight_through_a_10_nm_film_percent": 15, "width_of_hyperbolic_range_eV": 0.0, "absorption_of_a_small_sphere_in_water_um2_per_um3": {"400 to 700 nm": 9.4, "700 to 1350 nm": 3.9}, "mean_interband_ε2_from_800_to_2500_nm": 27}, "ground_state": {"method": "r²SCAN", "program": "dft", "energy_above_hull_meV_per_atom": 1, "magnetic_order": "none"}, "notes_on_the_results": {"notes": ["The free electrons' plasma energy is 7.25 eV (7.3 across c and 7.1 along c). The mean ε₁ first rises through zero at 2.09 eV, but with an ε₂ of 28 that is too damped to count as a plasmon. The lowest zero that is sharp, or has little loss, is the plasmon at 11.20 eV.", "Up to 8 eV, the mean ε₂ of the transitions between bands has local peaks of 35 at 1.6 eV and 5.3 at 7.8 eV. It is already over 1 at 0.3 eV, the lowest energy that is looked at, so no onset is given. A clear window, in which it stays under 1 just above the plasmon, is looked for only where the plasmon lies under 5 eV.", "The absorption of a small sphere of it in water has no strong, clear peak between 0.5 and 5 eV, but rises to 22 μm² per μm³ by 5 eV. The sphere's plasmon needs ε₁ near −3.5 and a small ε₂.", "From 2.78 eV to 2.94 eV, ε₁ is negative for one polarisation and positive for another, and that is the widest of several such stretches. But to count as hyperbolic it has to be larger in size than ε₂ in both, and no such range is 0.05 eV wide. Within that stretch it comes nearest at 2.84 eV, where ε is 0.39 + 25i across c and −0.44 + 25i along c."]}, "run_times": {"this_property": ["r²SCAN single point with independent-particle optics (8 atoms, 490 k-points, 78 empty bands): 21 min on 4 vCPUs (AMD EPYC)."]}}